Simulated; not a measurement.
{"formula": "Yb(SeO3)Cl", "space_group": "Pnma", "property": "relaxed structure and formation energy", "method": {"name": "r²SCAN", "program": "our DFT code", "known_error": "On oxides and halides in our tests, it missed measured formation enthalpies by 0.07 eV per atom and volumes by 1% on average."}, "notes": ["The values with spin–orbit coupling rest on a further run, with no atom moved and the spins started along c. All the others leave it out. In our tests on six compounds, our DFT code and VASP differed by 0.01 eV per atom on average in the coupling's effect on the formation energy.", "The hull is built from a list of measured and predicted phases of these elements, in the same method. Most of those were relaxed by a learned potential and then loosely by DFT, which in a few left the potential's cell as it was.", "A label such as O1 counts that element's sites, in the structure's order.", "The formation energy is relative to fcc Yb, trigonal Se, Cl₂ molecules and O₂ molecules.", "Our list of phases has no other structure of this formula, so none was compared.", "r²SCAN binds trivalent Yb too weakly, by about 0.6 eV for each Yb atom beyond its usual error, and divalent YbCl₂ by 0.4, in our tests against measurement. It also puts Yb's filled 4f levels too high, which narrows the gap of a compound of divalent Yb or closes it.", "Its gap is called direct or indirect in the zone of the magnetic cell, which is twice as large as the crystal's primitive cell and folds its bands.", "Beside the open 4f shell of trivalent Ce, Eu or Yb, the gap in r²SCAN usually opens at the 4f levels, and was 4 to 8 times too narrow in our tests on five oxides.", "r²SCAN can choose the wrong magnetic order, or give one to a crystal that really has none."], "caution": "Some of these results are doubtful; see the notes after them.", "structure": {"cell": {"a": 7.223, "b": 6.862, "c": 8.682}, "sites": [["Yb", "4c", 0.1023, 0.25, 0.0402], ["Se", "4c", 0.2118, 0.25, 0.6355], ["Cl", "4c", 0.4359, 0.25, 0.1849], ["O", "4c", 0.2537, 0.25, 0.8251], ["O", "8d", 0.1386, 0.5723, 0.0707]], "relaxed_in": "r²SCAN", "before_relaxation": {"source": "a calculated one from the Materials Project", "space_group": "Pnma", "cell": {"a": 7.453, "b": 7.244, "c": 8.665}, "sites": [["Yb", "4c", 0.11, 0.25, 0.0533], ["Se", "4c", 0.2297, 0.25, 0.6187], ["Cl", "4c", 0.4727, 0.25, 0.147], ["O", "4c", 0.228, 0.25, 0.8129], ["O", "8d", 0.1399, 0.5711, 0.0582]]}}, "values": {"formation_energy_eV_per_atom": -2.018, "energy_above_hull_meV_per_atom": 0, "cohesive_energy_eV_per_atom": 4.41, "band_gap_eV": 0.74, "gap_is_direct": false, "least_direct_gap_eV": 0.76, "density_g_per_cm3": 5.18, "volume_Å3_per_atom": 17.93, "magnetic_order": "antiferromagnetic", "kind_of_order_is_decided_in_this_method": false, "net_moment_μB_per_formula_unit": 0.0, "formation_energy_with_spin_orbit_eV_per_atom": -2.036, "band_gap_with_spin_orbit_eV": 0.69, "dimensions_of_bonding": 3, "is_polar": false, "nearest_neighbours_Å": {"Se–O": 1.67, "Yb–O": 2.16, "Yb–Cl": 2.67}, "neighbours": {"Yb": "5 O (1 at 2.16, 2 at 2.24 and 2 at 2.33 Å) and 2 Cl at 2.67 and 2.72 Å [YbO₅Cl₂ pentagonal bipyramid]", "Se": "3 O (1 at 1.67 and 2 at 1.72 Å) [SeO₃ trigonal pyramid]", "Cl": "2 Yb at 2.67 and 2.72 Å (144° apart)", "O1": "1 Se at 1.67 Å and 1 Yb at 2.16 Å", "O2": "1 Se at 1.72 Å and 2 Yb at 2.24 and 2.33 Å"}, "shortest_distances_of_other_pairs_Å": {"Yb–Yb": 3.8}, "lowest_mixture_of_other_formulas": [{"formula": "Yb2(SeO3)3", "space_group": "P-1", "share_of_atoms": 0.778, "formation_energy_eV_per_atom": -1.858, "structure_is_by_analogy": true}, {"formula": "YbCl3", "space_group": "C2/m", "share_of_atoms": 0.222, "formation_energy_eV_per_atom": -2.337, "structure_is_by_analogy": true}], "energy_above_that_mixture_meV_per_atom": -54}, "notes_on_the_results": {"notes": ["DFT reaches this structure both by itself and after a learned potential has taken the relaxation's first steps. No distortion of lower symmetry was looked for, except any that an order of spins or orbitals brings, so the crystal may be unstable against one.", "The crystal's relaxation moved far from the starting structure.", "Through its 2 Cl and 5 O, Yb shares edges with 2 Yb and 1 Se, and corners with 2 Yb and 3 Se. Through its 3 O, Se shares an edge with 1 Yb, and corners with 3 Yb.", "The relaxed crystal is itself among the listed phases, one from the Materials Project, and the Materials Project or the COD lists a sample in its space group.", "The magnetic order is undecided, since the states that were compared may fill their orbitals differently.", "In its magnetic order, a distortion strains the crystal by up to 0.7% and shifts atoms by up to 0.04 Å, which is averaged out in the structure that is given."]}, "run_times": {"relaxation_and_ground_state": ["Our DFT code, r²SCAN single point, 3 runs (24 atoms): from 32 s (48 k-points, light settings) to 3.0 min (24 k-points, spin-polarised) on 4 vCPUs (AMD EPYC), summing to 5.1 min.", "Our DFT code, r²SCAN single point, 18 runs (spin-polarised): from 75 s (24 atoms, 48 k-points, light settings) to 11 min (48 atoms, 24 k-points, light settings) on 16 vCPUs (AMD EPYC), summing to 63 min.", "Our DFT code, r²SCAN single point, 3 runs (48 atoms, spin-polarised): from 11 min (32 k-points, light settings) to 31 min (64 k-points) on 32 vCPUs, summing to 58 min.", "Our DFT code, r²SCAN relaxation, 3 runs (spin-polarised, 7 steps): from 3.8 min (24 atoms, 36 k-points) to 14 min (48 atoms, 24 k-points) on 16 vCPUs (AMD EPYC), summing to 24 min.", "Our DFT code, r²SCAN relaxation (48 atoms, 32 k-points, spin-polarised, 7 steps): 32 min on 32 vCPUs (AMD EPYC).", "Our DFT code, r²SCAN single point, with its SCF unconverged, 2 runs (48 atoms, spin-polarised): 9.8 min (32 k-points, light settings) and 15 min (64 k-points) on 16 vCPUs (AMD EPYC).", "Our DFT code, r²SCAN relaxation, with its SCF unconverged (48 atoms, 32 k-points, spin-polarised): 8.7 min on 16 vCPUs (AMD EPYC).", "Our DFT code, r²SCAN single point with band energies, 3 runs (48 atoms, 64 k-points, spin-polarised): from 14 min (bands at 62 k-points) to 34 min (bands at 38 k-points) on 32 vCPUs, summing to 80 min.", "Our DFT code, r²SCAN single point with band energies (48 atoms, 18 k-points, bands at 13 k-points, spin-polarised): 13 min on 16 vCPUs (AMD EPYC).", "Our DFT code, r²SCAN+SOC single point with band energies, with its SCF unconverged (48 atoms, 18 k-points, bands at 13 k-points): 54 min on 16 vCPUs (AMD EPYC).", "Our DFT code, r²SCAN+SOC single point with band energies (48 atoms, 18 k-points, bands at 13 k-points): 32 min on 32 vCPUs (AMD EPYC).", "Together these used 158 vCPU-hours."]}}